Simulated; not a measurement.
{"material": "amorphous Zn₆₆W₁₈Mg₉Ga₇ oxide", "nominal_atomic_percent": {"Ga": 2.92, "Mg": 3.76, "O": 58.25, "W": 7.52, "Zn": 27.56}, "how_its_cells_were_made": "The learned potential PET-MAD-S 1.6 cooled 6 melts of about 100 atoms (starting temperature 2200 to 2600 K) at 49 to 57 K/ps, with its pressure corrected to DFT's, to 45% of their starting temperature, and then to 300 K in a few ps. VASP, in r²SCAN+rVV10 without spin, then relaxed each glass's atoms and volume at 0 K. Springs kept the hot anions from pairing. So fast a quench leaves more disorder than a real glass has, and the composition may really crystallise or unmix.", "cells": 6, "density": {"method": "The volume that VASP's r²SCAN+rVV10 gave after the learned potential's quench.", "known_error": "It was 4% from the measured density (root mean square) in 45 oxide glasses and dense films.", "g_per_cm3": 5.78}, "thermal_conductivity": {"method": "Calculated by the harmonic theory of Allen and Feldman, in r²SCAN+rVV10 without spin, by our plane-wave PAW DFT code. That relaxed each cell's atoms again at its volume, to 0.003 eV/Å, and found its force constants by perturbation theory, at 500 eV and Γ. They were interpolated to 4×4×4 wavevectors, with the long-ranged forces of the Born charges. A mode's diffusivity sums its couplings to the others by the heat flux, and we gave that sum's delta function a Gaussian's standard deviation of 0.96 to 1 meV, which is four spacings of the lower half of the modes. The modes have Bose–Einstein statistics, and the structure is frozen at every temperature. Anharmonicity, the long free paths of sound waves, any electrons' heat and a film's interfaces are left out.", "known_error": "It usually reads low, and it failed its check on films. For about 55 bulk oxide glasses at room temperature, it gave a median 0.8 of the measured value, and 0.65 to 1.1 for eight in ten. About a quarter of those were measured as diffusivities, which we multiplied by our own heat capacities. For 19 oxide and nitride films the median was 0.8 too, but that range was 0.5 to 1.6, and it predicted the changes between one laboratory's films no better than assuming none. In–Zn and In–Ga–Zn oxides read 0.45 to 0.75, and no oxide of Hf or Zr could be checked. Other temperatures are nearly unchecked, and the cold values can be much lower still, as Si₃N₄'s was at 100 K.", "numerical_tests": "In tests on three to fourteen oxide cells each, other k-points, a higher cutoff or HSE06 moved the value at 300 K by under 2%. Twice the atoms moved Al₂O₃'s by 2%, and SiO₂'s by −1 ± 8%. VASP's force constants, with our own sum, agreed within 3% in two cells.", "cautions": ["Some of these results are doubtful; see the notes after them."], "at_300_k_w_per_m_k": 0.663, "its_standard_error_over_the_cells": 0.02, "by_cell_at_300_k_w_per_m_k": {"1": 0.703, "2": 0.672, "3": 0.598, "4": 0.613, "5": 0.65, "6": 0.742}, "thermal_diffusivity_at_300_k_mm2_per_s": 0.262, "by_temperature_w_per_m_k": {"100 K": 0.397, "150 K": 0.507, "200 K": 0.579, "250 K": 0.628, "300 K": 0.663, "400 K": 0.705, "500 K": 0.729, "600 K": 0.743}, "notes_on_the_results": {"cautions": ["In cell 5, some interpolated modes away from Γ are imaginary, and are left out."]}}, "minimum_thermal_conductivity": {"method": "Cahill and Pohl's formula, for comparison, with the speeds of sound from Voigt's averages of VASP's r²SCAN+rVV10 elastic constants. For those a learned potential proposed how the ions follow a strain.", "known_error": "For about 75 oxides and nitrides, the value at 300 K was a median 1.0 times the measured one, and 0.7 to 1.6 for eight in ten. Such cells' Young's moduli average about a fifth under the measured ones, so the speeds are probably a tenth low.", "longitudinal_and_transverse_speeds_km_per_s": [4.32, 2.23], "at_300_k_w_per_m_k": 0.83, "at_high_temperature_w_per_m_k": 0.9}, "thermodynamics": {"method": "Our harmonic sums over the same r²SCAN+rVV10 modes of our DFT code, at constant volume.", "known_error": "They weren't checked against measurements. They leave out anharmonicity, expansion, the glass transition and the configurational entropy.", "heat_capacity_j_per_g_k": {"100 K": 0.207, "150 K": 0.292, "200 K": 0.355, "250 K": 0.402, "300 K": 0.437, "400 K": 0.482, "500 K": 0.508, "600 K": 0.524}, "vibrational_entropy_at_300_k_j_per_k_and_mole_of_atoms": 22.5, "zero_point_energy_mev_per_atom": 64.7}, "vibrations": {"method": "Our sums over the same harmonic r²SCAN+rVV10 modes and Allen–Feldman diffusivities of our DFT code, with the cells pooled. A participation ratio is 1 where all atoms share a mode's energy equally.", "known_error": "They weren't checked against measurements. In four cells of various glasses, VASP's wavenumbers agreed within about 5 cm⁻¹ (root mean square). So small a cell describes the lowest band poorly, and overstates a localised mode's participation ratio.", "columns": ["per cent of the modes", "their mean diffusivity in mm²/s", "per cent of the conductivity at 300 K", "their mean participation ratio at Γ", "per cent of the infrared intensity at Γ, by the Born charges of every cell"], "by_wavenumber_per_cm": {"0 to 100": [13.4, 0.428, 28.1, 0.28, 1.3], "100 to 200": [21.6, 0.317, 32.5, 0.35, 5.5], "200 to 300": [14.9, 0.228, 15.0, 0.36, 9.4], "300 to 400": [13.7, 0.187, 10.0, 0.28, 15.8], "400 to 500": [11.1, 0.166, 6.4, 0.21, 18.1], "500 to 600": [9.1, 0.158, 4.2, 0.14, 15.5], "600 to 700": [6.4, 0.13, 2.0, 0.1, 10.5], "700 to 800": [3.8, 0.15, 1.1, 0.07, 10.9], "800 to 900": [3.4, 0.131, 0.6, 0.08, 9.9], "900 to 1000": [2.3, 0.035, 0.1, 0.04, 2.7], "1000 to 1100": [0.2, 0.008, 0.0, 0.02, 0.3]}}, "dielectric_response": {"method": "Perturbation theory in r²SCAN+rVV10 by our DFT code, on a shifted 2×2×2 mesh, with the ions' part from the harmonic modes at Γ. One soft mode can dominate that part in a cell, so these are medians over every cell.", "known_error": "These weren't themselves checked against measurements. In 356 oxide cells both constants were a median 2% above those of a method in VASP, whose static constant erred by about 25% against measured oxides. That one was 1.6 to 1.8 times too high for five of nine films with much La or Zr, and only 0.4 to 0.6 of the four highest measured constants, those of Nb₂O₅, SrTa₂O₆, LaLuO₃ and a bismuth borate.", "electronic_dielectric_constant": 3.86, "static_dielectric_constant": 13.1, "mean_born_charges_e": {"Ga": 2.99, "Mg": 2.17, "O": -1.95, "W": 5.06, "Zn": 2.16}}, "run_times": ["r²SCAN+rVV10 relaxation, perturbation theory with a field and Allen–Feldman sums in our DFT code, 6 runs (98 to 102 atoms): 548 to 947 s each on 16 vCPUs (AMD EPYC, Intel Xeon)."]}